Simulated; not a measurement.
{"formula": "WRuPt4", "space_group": "C2/m", "property": "Mössbauer parameters", "of": {"nucleus": "99Ru"}, "method": {"name": "r²SCAN", "program": "dft", "known_error": "In our tests its isomer shifts missed 11 measured ones by 0.06 mm/s on average, of a range of 1.9."}, "notes": ["The parameters are for atoms at rest. Velocities are for the γ ray of 89.4 keV. The coupling is eQVzz, for the excited level's tabulated quadrupole moment Q of +231 mb (Stone, IAEA, INDC(NDS)-0833, 2021).", "The hyperfine field rests on the calculated magnetic order, leaves out its orbital and dipolar parts, which can be as large, and isn't given as a value. In our tests on two oxides, with parallel spins, it was 0.9 and 2.9 times the measured one.", "The isomer shift is against Ru metal, from the density at the nucleus by a straight line that is fitted to the measured shifts of 11 sites. Four of those are complex ions, which we calculated in salts of our own choice. We haven't compared this nucleus's calculated couplings with measured ones.", "Spin–orbit coupling is left out, which can move the gradients at and beside W and Pt. In our tests it moved some heavy elements' by next to nothing, and Bi's in Bi₂Se₃ by over half.", "The gradients are those of the magnetic state, whose order, uneven filling of the orbitals or slight distortion can give a site a gradient or an asymmetry that the structure's symmetry forbids."], "caution": "The crystal's structure or ground state is in some doubt; see the notes after the results.", "structure": {"cell": {"a": 4.798, "b": 8.28, "c": 4.791, "beta": 109.91}, "sites": [["W", "2a", 0, 0, 0], ["Ru", "2d", 0, 0.5, 0.5], ["Pt", "4g", 0, 0.3364, 0], ["Pt", "4h", 0, 0.1626, 0.5]], "relaxed_in": "r²SCAN", "starting_structure": "a calculated one from the Alexandria database"}, "values": {"sites": {"Ru": {"isomer_shift_mm_per_s": -0.36, "quadrupole_coupling_mm_per_s": -0.2, "Vzz_1e21_V_per_m2": -2.59, "asymmetry": 0.47, "Vzz_axis": "towards a neighbouring W", "contact_hyperfine_field_T": null}}}, "ground_state": {"method": "r²SCAN", "program": "dft", "energy_above_hull_meV_per_atom": 39, "magnetic_order": "ferromagnetic", "kind_of_order_is_decided_in_this_method": false}, "notes_on_the_results": {"notes": ["At Ru the calculation gives a contact hyperfine field of −12.9 T, counted as positive along the crystal's net spin moment.", "By Löwdin's projections, Ru's d orbitals hold 7.27 electrons, and dxy + dx²−y² − (dxz + dyz)/2 − dz² is −0.11, with z along the axis of Vzz. These counts move charge from anions to cations, so they compare only between sites with like neighbours, and to about 0.03 electron. A positive imbalance makes Vzz more positive, but uneven p orbitals, which aren't counted, often outweigh it.", "The remaining notes are on the crystal's structure and ground state.", "The magnetic order is undecided, since the lowest states are too close to rank with confidence. DFT often gives a metal weak moments that the real one lacks, so this one's may not be real.", "The ground state leaves out spin–orbit coupling, which is strong on Ru, and can change or remove the moments, and with them the order and any gap.", "A further run with spin–orbit coupling ended with markedly other moments than the ground state's, which may or may not be the coupling's doing."]}, "run_times": {"this_property": ["r²SCAN single point with electric field gradients, 2 runs (6 atoms, spin-polarised): 79 s (13×13×13 k-mesh) and 2.6 min (4,500 k-points) on 16 vCPUs (AMD EPYC).", "r²SCAN single point (6 atoms, 1,080 k-points, spin-polarised): 48 s on 16 vCPUs (AMD EPYC).", "Together these used 75 vCPU-minutes."]}}